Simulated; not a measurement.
{"formula": "NaAg2IrCl6", "space_group": "R-3", "property": "Mössbauer parameters", "of": {"nucleus": "193Ir"}, "method": {"name": "r²SCAN", "program": "dft", "known_error": "These runs use's own PAW data, which differ from the ground state's."}, "notes": ["Spin–orbit coupling is left out, which can move the gradients at and beside Ir. In our tests it moved some heavy elements' by next to nothing, and Bi's in Bi₂Se₃ by over half.", "The remaining notes are on the crystal's structure and ground state.", "r²SCAN puts Cu's and Ag's filled d levels too high, so such a compound's gap is typically 1 to 2 eV too narrow, and can close."], "values": {"sites": {"Ir": {"isomer_shift_mm_per_s": -2.0, "quadrupole_splitting_mm_per_s": -0.1, "Vzz_1e21_V_per_m2": -0.63, "asymmetry": 0, "Vzz_axis": "along c"}}}, "structure": {"cell": {"a": 6.692, "c": 17.795}, "sites": [["Na", "3a", 0, 0, 0], ["Ag", "6c", 0, 0, 0.2013], ["Ir", "3b", 0, 0, 0.5], ["Cl", "18f", 0.0239, 0.3001, 0.5756]], "relaxed_in": "r²SCAN", "starting_structure": "a calculated one from the Alexandria database"}, "ground_state": {"method": "r²SCAN", "program": "dft", "energy_above_hull_meV_per_atom": 22, "magnetic_order": "none"}, "notes_on_the_results": {"notes": ["The parameters are for atoms at rest. Velocities are for the γ ray of 73 keV. The splitting has the sign of eQVzz, for the ground level's tabulated quadrupole moment Q of +751 mb (Stone, IAEA, INDC(NDS)-0833, 2021).", "By Löwdin's projections in the DFT code, Ir's d orbitals hold 7.63 electrons, and dxy + dx²−y² − (dxz + dyz)/2 − dz² is −0.01, with z along the axis of Vzz. These counts move charge from anions to cations, so they compare only between sites with like neighbours, and to about 0.03 electron. A positive imbalance makes Vzz more positive, but uneven p orbitals, which aren't counted, often outweigh it.", "The isomer shift is against Ir metal, from the density at the nucleus by a straight line that is fitted to the measured shifts of 7 sites. So few sites make the known error itself unsure, and five of them are complex ions, which we calculated in salts of our own choice."]}, "run_times": {"this_property": ["r²SCAN single point with electric field gradients (10 atoms, 6×6×6 k-mesh): 38 s on 4 vCPUs (Intel Xeon).", "r²SCAN single point (10 atoms, 6×6×6 k-mesh): 18 s on 4 vCPUs (Intel Xeon).", "Together these used 3.7 vCPU-minutes."]}}